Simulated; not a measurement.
{"formula": "La2NiGeN", "space_group": "P2_1/m", "property": "electric field gradients and quadrupole couplings", "method": {"name": "r²SCAN", "program": "our DFT code", "known_error": "In our tests on 74 crystals, 83 quadrupole couplings of various elements lay typically 10% from the measured ones, and within 25% four times in five, though small ones can be far off."}, "notes": ["The gradients are for atoms at rest. Vzz is the tensor's principal value of largest size. A coupling is the size of eQVzz/h, for the isotope's tabulated quadrupole moment Q (Stone, IAEA, INDC(NDS)-0833, 2021). A site's number counts its element's sites in the structure's order.", "The gradient at Ni is less sure than the known error says. In our repeats of gradients over 0.3 × 10²¹ V/m² that passed our other checks, our DFT code's and VASP's sizes differed by over a quarter at 17 of 48 sites of Ni and 12 of 44 of Ir, against 4% of all others."], "caution": "Some of these results are doubtful; see the notes after them.", "structure": {"cell": {"a": 6.584, "b": 3.922, "c": 8.536, "beta": 108.48}, "sites": [["La", "2e", 0.2116, 0.25, 0.3843], ["La", "2e", 0.2198, 0.25, 0.9646], ["Ni", "2e", 0.5375, 0.25, 0.7567], ["Ge", "2e", 0.6822, 0.25, 0.3047], ["N", "2e", 0.8384, 0.25, 0.8353]], "relaxed_in": "r²SCAN", "starting_structure": "a calculated one from the Alexandria database"}, "values": {"sites": {"La1": {"Vzz_1e21_V_per_m2": 9.5, "asymmetry": 0.0, "isotope": "139La", "quadrupole_coupling_size_MHz": 47.3, "highest_NQR_line_MHz": 10.1}, "La2": {"Vzz_1e21_V_per_m2": 3.13, "asymmetry": 0.96, "isotope": "139La", "quadrupole_coupling_size_MHz": 15.6, "highest_NQR_line_MHz": 3.01}, "Ni": {"Vzz_1e21_V_per_m2": -3.9, "asymmetry": 0.62, "isotope": "61Ni", "quadrupole_coupling_size_MHz": 15.3, "highest_NQR_line_MHz": 8.1}, "Ge": {"Vzz_1e21_V_per_m2": -6.17, "asymmetry": 0.38, "isotope": "73Ge", "quadrupole_coupling_size_MHz": 29.2, "highest_NQR_line_MHz": 4.82}, "N": {"Vzz_1e21_V_per_m2": -0.54, "asymmetry": 0.19, "Vzz_axis": "at 68° to its shortest bond (to Ni)", "isotope": "14N", "quadrupole_coupling_size_MHz": 0.267, "highest_NQR_line_MHz": 0.213}}}, "ground_state": {"method": "r²SCAN", "program": "our DFT code", "energy_above_hull_meV_per_atom": 52, "magnetic_order": "none"}, "notes_on_the_results": {"notes": ["By Löwdin's projections, N's p orbital along the axis of Vzz holds 1.41 electrons, and the two across it 1.38 each on average. These counts move charge from anions to cations, so they compare only between sites with like neighbours, and to about 0.03 electron. In our tests an imbalance of under 0.2 electron followed the gradient poorly.", "At La1, La2, Ni and Ge, a coarser mesh of k-points may change the gradient by up to a quarter, or by 0.04 × 10²¹ V/m² where it is small.", "Where the asymmetry is near 1, Vzz's sign and axis say little."]}, "run_times": {"this_property": ["Our DFT code, r²SCAN single point with electric field gradients, 2 runs (10 atoms): 30 s (880 k-points) and 48 s (1,890 k-points) on 16 vCPUs (AMD EPYC).", "Our DFT code, r²SCAN single point (10 atoms, 420 k-points): 28 s on 16 vCPUs (AMD EPYC).", "Together these used 28 vCPU-minutes."]}}